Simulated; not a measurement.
{"material": "amorphous As₁₉Te₈₁", "nominal_atomic_percent": {"As": 19.0, "Te": 81.0}, "how_its_cells_were_made": "A learned potential (a NEP) cooled 6 melts of about 100 atoms (starting temperature 1200 K) at 0.7 to 2.1 K/ps, under 0.3 GPa, and another, PET-MAD, annealed them. VASP, in r²SCAN+rVV10 without spin, then relaxed each glass's atoms and volume at 0 K. The melts were cooled under a load, which was chosen to bring six trial glasses near their measured densities. So fast a quench leaves more disorder than a real glass has, and the composition may really crystallise or unmix.", "cell": "Number 5 of 6. One cell's values scatter about the glass's.", "atoms_in_the_cell": {"As": 20, "Te": 83}, "structure": {"method": "A learned potential's quench, last relaxed in r²SCAN+rVV10 by our DFT code.", "cubic_cell_side_angstrom": 15.3, "positions_angstrom": {"As": [[12.77, 7.51, 4.3], [4.06, 6.7, 7.39], [7.83, 10.2, 14.68], [3.94, 9.65, 9.86], [2.0, 2.81, 5.26], [6.36, 10.1, 12.64], [10.84, 13.51, 6.12], [7.92, 0.84, 7.69], [3.39, 0.15, 2.57], [11.3, 15.06, 4.19], [5.89, 8.03, 6.34], [7.52, 7.47, 8.17], [6.04, 2.4, 4.66], [11.67, 13.33, 0.92], [7.68, 1.76, 13.35], [0.47, 1.36, 11.42], [14.36, 13.17, 9.71], [1.57, 14.32, 12.26], [13.1, 10.03, 4.32], [2.5, 8.51, 8.12]], "Te": [[14.7, 1.06, 7.74], [5.02, 13.03, 11.08], [12.78, 1.47, 1.29], [6.04, 5.13, 4.85], [7.96, 5.03, 7.06], [5.46, 11.28, 2.76], [6.91, 13.62, 7.63], [12.51, 8.71, 10.6], [0.39, 3.5, 3.27], [13.33, 1.44, 10.24], [4.24, 14.55, 6.35], [2.93, 5.37, 0.26], [10.28, 7.2, 5.19], [8.34, 12.9, 5.27], [1.71, 4.55, 8.98], [13.27, 14.05, 12.99], [5.61, 7.01, 10.01], [7.7, 12.91, 14.7], [1.5, 0.17, 5.5], [3.0, 12.3, 3.59], [5.77, 7.57, 0.86], [13.2, 4.56, 11.51], [5.88, 14.93, 3.25], [1.31, 14.3, 14.82], [6.82, 7.51, 12.49], [10.49, 4.15, 10.93], [13.75, 1.6, 14.02], [6.86, 0.76, 0.83], [14.08, 13.15, 7.07], [6.27, 3.89, 10.01], [4.06, 10.19, 13.89], [0.36, 6.83, 5.8], [8.72, 9.92, 2.54], [12.08, 12.55, 10.81], [2.52, 11.93, 9.41], [9.79, 3.54, 2.36], [0.18, 9.39, 3.32], [5.07, 10.53, 6.95], [1.14, 4.04, 12.08], [14.16, 5.62, 0.59], [2.55, 10.31, 5.57], [9.46, 13.46, 2.32], [1.84, 0.92, 9.2], [10.41, 4.48, 15.05], [3.9, 0.19, 15.26], [10.3, 2.0, 13.81], [1.01, 7.36, 0.02], [8.62, 1.91, 5.29], [13.36, 13.43, 3.59], [7.08, 4.2, 13.89], [1.05, 3.31, 14.8], [9.69, 8.29, 11.21], [13.03, 3.88, 4.46], [0.92, 7.11, 9.75], [14.9, 4.41, 7.02], [0.17, 10.93, 10.47], [2.67, 8.54, 12.0], [10.86, 10.57, 8.13], [7.38, 1.34, 10.61], [10.23, 9.59, 13.78], [0.7, 11.36, 1.39], [7.61, 13.61, 11.95], [3.43, 2.79, 2.94], [13.75, 10.29, 6.88], [4.37, 8.68, 2.96], [14.85, 0.45, 2.84], [12.03, 1.74, 5.99], [3.89, 0.2, 11.81], [8.22, 7.22, 2.11], [9.4, 10.01, 5.4], [7.05, 3.36, 2.08], [10.89, 4.54, 8.22], [13.11, 7.08, 12.78], [4.74, 3.98, 12.35], [11.83, 10.66, 1.01], [10.52, 13.69, 13.78], [10.39, 15.1, 8.18], [4.94, 1.82, 7.16], [11.3, 7.39, 7.92], [14.13, 10.48, 14.76], [12.17, 7.27, 1.73], [8.56, 10.44, 9.86], [2.95, 6.01, 5.07]]}}, "density": {"method": "The volume that VASP's r²SCAN+rVV10 gave after the learned potential's quench.", "known_error": "It was about 4% under the measured density in 32 chalcogenide glasses and films.", "g_per_cm3": 5.6}, "thermal_conductivity": {"method": "Calculated by the harmonic theory of Allen and Feldman, in r²SCAN+rVV10 without spin, by our plane-wave PAW DFT code. That relaxed the cell's atoms again at its volume, to 0.003 eV/Å, and found its force constants by perturbation theory, at 300 eV and Γ. They were interpolated to 4×4×4 wavevectors. The long-ranged forces of the Born charges are left out in this cell, where the filled and empty levels at that k-point, which may be a defect's, lie within 0.5 eV, and the levels there are smeared by 0.05 eV. A mode's diffusivity sums its couplings to the others by the heat flux, and we gave that sum's delta function a Gaussian's standard deviation of 0.26 meV, which is four spacings of the lower half of the modes. The modes have Bose–Einstein statistics, and the structure is frozen at every temperature. Anharmonicity, the long free paths of sound waves, any electrons' heat and a film's interfaces are left out.", "known_error": "It usually reads low, and it failed its check on changes. For about 35 chalcogenide glasses and films at room temperature, it gave a median of about 0.75 of the measured value, and 0.6 to 1.15 for eight in ten. Most bulk selenides read about 0.7, as did Ge₂Sb₂Te₅, the best-measured film, while one laboratory's films and two Te-rich glasses mostly read high. It followed the changes among bulk Ge–Ga–Se glasses, but among like tellurides it did worse than assuming none. Other temperatures are unchecked, and many such glasses soften or crystallise below 600 K.", "cautions": ["Some of these results are doubtful; see the notes after them."], "at_300_k_w_per_m_k": 0.143, "along_x_y_and_z_at_300_k_w_per_m_k": [0.143, 0.128, 0.157], "by_temperature_w_per_m_k": {"100 K": 0.135, "150 K": 0.14, "200 K": 0.142, "250 K": 0.142, "300 K": 0.143, "400 K": 0.143, "500 K": 0.143, "600 K": 0.144}, "notes_on_the_results": {"cautions": ["In this cell, some interpolated modes away from Γ are imaginary, and are left out."]}}, "notes_on_the_results": {"remarks": ["1 of the 6 melts showed Bragg peaks at first, and ended amorphous only when cooled again, faster."]}, "run_times": ["r²SCAN+rVV10 relaxation, perturbation theory and Allen–Feldman sums in our DFT code (103 atoms): 3,954 s on 16 vCPUs (AMD EPYC)."]}